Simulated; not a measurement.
{"material": "Sb(0001) on Si₂N₂O(110) (sinoite structure)", "family": "metal films on covalent crystals", "design": {"metal": "Sb(0001)", "substrate": "Si2N2O(110)"}, "interface": "Sb(0001) on Si₂N₂O(110) (sinoite structure)", "metal_structure": "α-arsenic", "model": "A clean film on a clean face, at 0 K. It is strained to a common cell with at least six of its atoms to a layer, and never to a smaller one or a multiple of that, even where the two lattices match, so it usually meets the face at many different sites. The work of adhesion is the work to part them, or twice the metal's surface energy if that is less. The contact angle follows from it by the Young–Dupré equation.", "method": "r²SCAN+rVV10 with PAW at 450 eV, in the DFT code. The learned potential PET-MAD searched for the face's reconstruction and the film's placing, and DFT relaxed the lowest that it found, with the ceramic's lower half held and the film's outer layers rigid. There is no dipole correction. Each material's crystal and surface energy, and an insulator's band edges, were calculated once beforehand, and aren't among this design's timed runs.", "check_against_measurements": {"summary": "This method failed its check. The work of adhesion was compared with published wetting, mostly read at second hand. Nearly all is of liquid drops, whose works were divided by 0.78, the median ratio of the liquids' measured tensions to the calculated surface energies. On 27 pairs, changes were 0.65 J/m² off, where 0.45 was allowed and predicting none gives 0.61, and the values were 0.7 J/m² too high on average, perhaps because the measured faces were oxidised. Changes of metal on one crystal were 0.44 off, against 0.70, and changes of crystal 0.92, against 0.36. The angle was not scored, and the height and the barrier are unchecked. Only six of the listed crystals were compared, and no film of Sb, Bi or a compound.", "properties": {}}, "work_of_adhesion_J_per_m2": 0.6, "work_to_part_J_per_m2": 0.65, "work_to_part_before_sides_relax_J_per_m2": 1.31, "work_to_part_by_PET_MAD_J_per_m2": 0.43, "given_back_as_sides_relax_J_per_m2": {"film": 0.19, "ceramic": 0.46}, "contact_angle_degrees": 0, "metal_surface_energy_J_per_m2": 0.3, "ceramic_surface_energy_mean_of_both_faces_J_per_m2": 2.17, "first_layer_above_highest_ceramic_atom_angstrom": 2.03, "first_layer_to_nearest_ceramic_atom": {"Sb–N": {"least_angstrom": 2.2, "mean_angstrom": 2.87, "film_atoms": 8, "film_atoms_near_the_least": 3, "near_means_within_angstrom": 0.35}, "Sb–Si": {"least_angstrom": 2.61, "mean_angstrom": 2.99, "film_atoms": 8, "film_atoms_near_the_least": 5, "near_means_within_angstrom": 0.35}, "Sb–O": {"least_angstrom": 3.1, "mean_angstrom": 3.41, "film_atoms": 8, "film_atoms_near_the_least": 5, "near_means_within_angstrom": 0.35}}, "in_the_top_angstrom_of_a_cell_of_the_bare_face": "1 N, 1 Si and 1 O", "area_angstrom2": 126.3, "film_principal_strains": [0.035, -0.0598], "angle_as_laid_between_film_shortest_in_plane_bond_and_face_shortest_repeat_degrees": 8.7, "k_mesh": [3, 2, 1], "electron_barrier_with_HSE06_edges_eV": 4.1, "ceramic_HSE06_gap_on_its_mesh_eV": 6.68, "barrier_range_over_the_middle_atoms_eV": 0.45, "barrier_definition": "The bulk's HSE06 conduction edge, lined up on the electrostatic potential at the slab's middle atoms, less the slab's r²SCAN+rVV10 Fermi level. The range is the span of those atoms' line-ups. That span is between single sites of a thin, relaxed slab, and isn't the mean's error. In 173 test designs the innermost atoms alone moved the mean by at most about 0.25 eV.", "bulk_HSE06_and_r2SCAN_edges_seconds_on_16_CPUs": 11, "crystals": ["Si₂N₂O is indexed in Cmc21, with a = 8.867 Å, b = 5.481 Å, c = 4.845 Å, as DFT relaxed it. It started from the Crystallography Open Database's entry 2000185, which PET-MAD relaxed first.", "Sb is indexed in R-3m, with a = 4.328 Å, c = 11.344 Å, as DFT relaxed it. It started from the Crystallography Open Database's entry 9009655, which PET-MAD relaxed first."], "structure_relaxed_by_PET_MAD": {"cell_angstrom": [[-9.69, 5.212, 0.0], [-4.845, -10.424, 0.0], [0.0, 0.0, 30.376]], "elements": ["N", "N", "N", "N", "N", "Si", "Si", "Si", "Si", "Si", "O", "O", "O", "O", "O", "N", "N", "N", "N", "N", "Si", "Si", "Si", "Si", "Si", "Si", "Si", "Si", "Si", "Si", "N", "N", "N", "N", "N", "O", "O", "O", "O", "O", "Si", "Si", "Si", "Si", "Si", "N", "N", "N", "N", "N", "N", "N", "N", "N", "N", "Si", "Si", "Si", "Si", "Si", "O", "O", "O", "O", "O", "N", "N", "N", "N", "N", "Si", "Si", "Si", "Si", "Si", "Si", "Si", "Si", "Si", "Si", "N", "N", "N", "N", "N", "O", "O", "O", "O", "O", "Si", "Si", "Si", "Si", "Si", "N", "N", "N", "N", "N", "Sb", "Sb", "Sb", "Sb", "Sb", "Sb", "Sb", "Sb", "Sb", "Sb", "Sb", "Sb", "Sb", "Sb", "Sb", "Sb", "Sb", "Sb", "Sb", "Sb", "Sb", "Sb", "Sb", "Sb", "Sb", "Sb", "Sb", "Sb", "Sb", "Sb", "Sb", "Sb", "Sb", "Sb", "Sb", "Sb", "Sb", "Sb", "Sb", "Sb", "Sb", "Sb", "Sb", "Sb", "Sb", "Sb", "Sb", "Sb"], "positions_angstrom": [[-8.956, -1.717, 5.5], [-8.956, 3.495, 5.5], [-4.111, -1.717, 5.5], [-8.956, -6.929, 5.5], [-4.111, -6.929, 5.5], [-7.454, -1.356, 5.913], [-7.454, 3.856, 5.913], [-2.609, -1.356, 5.913], [-7.454, -6.568, 5.913], [-12.298, -1.356, 5.913], [-6.872, -5.086, 6.029], [-6.872, 0.126, 6.029], [-11.716, 0.126, 6.029], [-2.027, 0.126, 6.029], [-11.716, -5.086, 6.029], [-6.505, -2.52, 6.653], [-6.505, 2.692, 6.653], [-1.66, -2.52, 6.653], [-6.505, -7.732, 6.653], [-11.35, -2.52, 6.653], [-4.81, -2.288, 6.9], [-9.655, -7.5, 6.9], [-9.655, 2.925, 6.9], [-4.81, -7.5, 6.9], [-9.655, -2.288, 6.9], [-7.26, -3.97, 7.186], [-7.26, 1.242, 7.186], [-2.415, -3.97, 7.186], [-2.415, 1.242, 7.186], [-12.105, -3.97, 7.186], [-8.94, -3.785, 7.472], [-8.94, 1.427, 7.472], [-4.095, -3.785, 7.472], [-4.095, 1.427, 7.472], [-13.785, -3.785, 7.472], [-9.468, -1.207, 8.137], [-9.468, 4.005, 8.137], [-4.623, -1.207, 8.137], [-9.468, -6.419, 8.137], [-4.623, -6.419, 8.137], [-4.847, -4.873, 8.589], [-4.847, 0.339, 8.589], [-9.692, 0.339, 8.589], [-4.847, -10.085, 8.589], [-9.692, -4.873, 8.589], [-6.523, -4.494, 8.65], [-6.523, 0.718, 8.65], [-11.368, 0.718, 8.65], [-1.678, 0.718, 8.65], [-11.368, -4.494, 8.65], [-8.949, -4.72, 10.158], [-8.936, 0.532, 10.111], [-4.103, -4.656, 10.127], [-4.087, 0.51, 10.112], [-13.783, -4.697, 10.144], [-7.274, -4.311, 10.204], [-7.269, 0.921, 10.194], [-2.427, -4.268, 10.187], [-2.418, 0.903, 10.214], [-12.102, -4.332, 10.214], [-7.044, -2.778, 10.678], [-7.073, 2.454, 10.682], [-2.194, -2.743, 10.662], [-7.048, -8.003, 10.768], [-11.815, -2.812, 10.727], [-6.518, -0.183, 11.288], [-11.36, -5.421, 11.336], [-1.674, -0.182, 11.328], [-6.516, -5.401, 11.316], [-11.351, -0.165, 11.269], [-4.836, -5.17, 11.592], [-4.839, -0.016, 11.564], [-9.676, 0.033, 11.57], [-9.69, 5.239, 11.629], [-9.687, -5.193, 11.654], [-7.242, -1.659, 11.87], [-7.267, 3.533, 11.913], [-2.408, -1.669, 11.9], [-7.214, -6.869, 11.938], [-12.055, -1.631, 11.823], [-8.941, -1.418, 12.109], [-8.945, 3.808, 12.233], [-4.11, -1.449, 12.143], [-8.899, -6.613, 12.307], [-4.047, -6.618, 12.087], [-9.42, -4.02, 12.775], [-9.355, 1.168, 12.69], [-4.546, -4.066, 12.766], [-4.443, 1.158, 12.634], [-4.494, -9.22, 12.727], [-4.966, -2.537, 13.15], [-4.985, 2.602, 13.095], [-9.832, 2.654, 13.146], [-4.812, -7.696, 13.178], [-9.703, -2.48, 13.202], [-6.559, -2.152, 13.32], [-6.553, 2.988, 13.325], [-1.728, -2.188, 13.328], [-6.421, -7.302, 13.385], [-11.334, -2.06, 13.329], [-13.794, 2.664, 15.648], [-9.469, 2.144, 15.724], [-14.808, 6.721, 15.689], [-16.821, -0.81, 15.302], [-12.651, -1.702, 15.068], [-18.086, 3.111, 15.48], [-15.588, -4.578, 15.643], [-11.399, -5.273, 15.549], [-11.897, 0.82, 16.67], [-17.279, 5.613, 16.906], [-13.054, 5.019, 17.176], [-15.12, -2.175, 17.126], [-10.821, -2.858, 17.035], [-16.124, 1.612, 17.023], [-13.681, -5.958, 17.258], [-19.186, -1.386, 17.222], [-15.36, 4.169, 19.584], [-11.121, 3.518, 19.584], [-6.882, 2.866, 19.584], [-18.388, 0.911, 19.584], [-14.149, 0.26, 19.584], [-9.91, -0.392, 19.584], [-17.177, -2.998, 19.584], [-12.938, -3.649, 19.584], [-13.543, 2.649, 21.095], [-9.304, 1.997, 21.095], [-14.754, 6.558, 21.095], [-16.571, -0.609, 21.095], [-12.332, -1.26, 21.095], [-17.783, 3.3, 21.095], [-15.36, -4.518, 21.095], [-11.121, -5.169, 21.095], [-11.726, 1.128, 23.366], [-17.177, 5.689, 23.366], [-12.938, 5.038, 23.366], [-14.754, -2.129, 23.366], [-10.515, -2.781, 23.366], [-15.966, 1.78, 23.366], [-13.543, -6.038, 23.366], [-18.994, -1.478, 23.366], [-15.36, 4.169, 24.876], [-11.121, 3.518, 24.876], [-6.882, 2.866, 24.876], [-18.388, 0.911, 24.876], [-14.149, 0.26, 24.876], [-9.91, -0.392, 24.876], [-17.177, -2.998, 24.876], [-12.938, -3.649, 24.876]]}, "structure_relaxed_by_DFT": {"cell_angstrom": [[-9.69, 5.212, 0.0], [-4.845, -10.424, 0.0], [0.0, 0.0, 30.376]], "elements": ["N", "N", "N", "N", "N", "Si", "Si", "Si", "Si", "Si", "O", "O", "O", "O", "O", "N", "N", "N", "N", "N", "Si", "Si", "Si", "Si", "Si", "Si", "Si", "Si", "Si", "Si", "N", "N", "N", "N", "N", "O", "O", "O", "O", "O", "Si", "Si", "Si", "Si", "Si", "N", "N", "N", "N", "N", "N", "N", "N", "N", "N", "Si", "Si", "Si", "Si", "Si", "O", "O", "O", "O", "O", "N", "N", "N", "N", "N", "Si", "Si", "Si", "Si", "Si", "Si", "Si", "Si", "Si", "Si", "N", "N", "N", "N", "N", "O", "O", "O", "O", "O", "Si", "Si", "Si", "Si", "Si", "N", "N", "N", "N", "N", "Sb", "Sb", "Sb", "Sb", "Sb", "Sb", "Sb", "Sb", "Sb", "Sb", "Sb", "Sb", "Sb", "Sb", "Sb", "Sb", "Sb", "Sb", "Sb", "Sb", "Sb", "Sb", "Sb", "Sb", "Sb", "Sb", "Sb", "Sb", "Sb", "Sb", "Sb", "Sb", "Sb", "Sb", "Sb", "Sb", "Sb", "Sb", "Sb", "Sb", "Sb", "Sb", "Sb", "Sb", "Sb", "Sb", "Sb", "Sb"], "positions_angstrom": [[-8.956, -1.717, 5.5], [-8.956, 3.495, 5.5], [-4.111, -1.717, 5.5], [-8.956, -6.929, 5.5], [-4.111, -6.929, 5.5], [-7.454, -1.356, 5.913], [-7.454, 3.856, 5.913], [-2.609, -1.356, 5.913], [-7.454, -6.568, 5.913], [-12.298, -1.356, 5.913], [-6.872, -5.086, 6.029], [-6.872, 0.126, 6.029], [-11.716, 0.126, 6.029], [-2.027, 0.126, 6.029], [-11.716, -5.086, 6.029], [-6.505, -2.52, 6.653], [-6.505, 2.692, 6.653], [-1.66, -2.52, 6.653], [-6.505, -7.732, 6.653], [-11.35, -2.52, 6.653], [-4.81, -2.288, 6.9], [-9.655, -7.5, 6.9], [-9.655, 2.925, 6.9], [-4.81, -7.5, 6.9], [-9.655, -2.288, 6.9], [-7.26, -3.97, 7.186], [-7.26, 1.242, 7.186], [-2.415, -3.97, 7.186], [-2.415, 1.242, 7.186], [-12.105, -3.97, 7.186], [-8.94, -3.785, 7.472], [-8.94, 1.427, 7.472], [-4.095, -3.785, 7.472], [-4.095, 1.427, 7.472], [-13.785, -3.785, 7.472], [-9.468, -1.207, 8.137], [-9.468, 4.005, 8.137], [-4.623, -1.207, 8.137], [-9.468, -6.419, 8.137], [-4.623, -6.419, 8.137], [-4.847, -4.873, 8.589], [-4.847, 0.339, 8.589], [-9.692, 0.339, 8.589], [-4.847, -10.085, 8.589], [-9.692, -4.873, 8.589], [-6.523, -4.494, 8.65], [-6.523, 0.718, 8.65], [-11.368, 0.718, 8.65], [-1.678, 0.718, 8.65], [-11.368, -4.494, 8.65], [-8.948, -4.713, 10.16], [-8.939, 0.547, 10.11], [-4.112, -4.651, 10.131], [-4.084, 0.512, 10.108], [-13.783, -4.701, 10.14], [-7.269, -4.324, 10.205], [-7.274, 0.945, 10.186], [-2.435, -4.263, 10.181], [-2.414, 0.901, 10.216], [-12.103, -4.324, 10.216], [-6.982, -2.8, 10.71], [-7.078, 2.481, 10.644], [-2.211, -2.729, 10.629], [-7.027, -8.012, 10.782], [-11.807, -2.798, 10.71], [-6.516, -0.164, 11.287], [-11.362, -5.415, 11.342], [-1.68, -0.19, 11.328], [-6.52, -5.415, 11.311], [-11.357, -0.15, 11.268], [-4.842, -5.179, 11.593], [-4.83, -0.008, 11.557], [-9.683, 0.047, 11.564], [-9.692, 5.233, 11.623], [-9.688, -5.202, 11.656], [-7.249, -1.636, 11.82], [-7.278, 3.531, 11.902], [-2.415, -1.679, 11.883], [-7.216, -6.876, 11.94], [-12.059, -1.624, 11.816], [-8.941, -1.428, 12.052], [-8.959, 3.795, 12.225], [-4.129, -1.457, 12.135], [-8.901, -6.626, 12.306], [-4.051, -6.62, 12.078], [-9.398, -4.028, 12.775], [-9.345, 1.145, 12.713], [-4.612, -4.07, 12.781], [-4.419, 1.146, 12.635], [-4.497, -9.225, 12.706], [-4.919, -2.531, 13.202], [-4.991, 2.581, 13.1], [-9.838, 2.639, 13.154], [-4.769, -7.708, 13.207], [-9.727, -2.484, 13.147], [-6.557, -2.102, 13.333], [-6.567, 2.928, 13.288], [-1.748, -2.243, 13.3], [-6.397, -7.274, 13.4], [-11.332, -2.05, 13.317], [-13.608, 2.665, 15.613], [-9.379, 2.216, 15.7], [-14.732, 6.727, 15.647], [-16.728, -0.806, 15.206], [-12.692, -1.73, 15.098], [-17.618, 3.144, 15.054], [-15.511, -4.561, 15.616], [-11.335, -5.216, 15.528], [-11.732, 0.804, 16.639], [-17.216, 5.558, 16.692], [-12.982, 5.045, 17.131], [-15.029, -2.139, 17.054], [-10.702, -2.814, 16.91], [-15.981, 1.655, 16.934], [-13.599, -5.895, 17.251], [-19.134, -1.38, 17.156], [-15.279, 4.211, 19.379], [-11.04, 3.559, 19.379], [-6.801, 2.908, 19.379], [-18.307, 0.953, 19.379], [-14.068, 0.302, 19.379], [-9.829, -0.35, 19.379], [-17.096, -2.956, 19.379], [-12.857, -3.607, 19.379], [-13.462, 2.691, 20.889], [-9.223, 2.039, 20.889], [-14.674, 6.6, 20.889], [-16.49, -0.567, 20.889], [-12.251, -1.218, 20.889], [-17.702, 3.342, 20.889], [-15.279, -4.476, 20.889], [-11.04, -5.128, 20.889], [-11.646, 1.17, 23.16], [-17.096, 5.731, 23.16], [-12.857, 5.079, 23.16], [-14.674, -2.087, 23.16], [-10.434, -2.739, 23.16], [-15.885, 1.822, 23.16], [-13.462, -5.996, 23.16], [-18.913, -1.436, 23.16], [-15.279, 4.211, 24.67], [-11.04, 3.559, 24.67], [-6.801, 2.908, 24.67], [-18.307, 0.953, 24.67], [-14.068, 0.302, 24.67], [-9.829, -0.35, 24.67], [-17.096, -2.956, 24.67], [-12.857, -3.607, 24.67]]}, "work_of_adhesion_is_capped": "The calculated work to part is larger than the metal's own work of cohesion, so the work of adhesion is the latter. The work to part is the interface's, and a margin of under about 0.1 J/m² doesn't settle which would break first.", "run_times": ["search of a film's placings with PET-MAD (148 atoms): 159 s on 16 vCPUs (AMD EPYC).", "r²SCAN+rVV10 relaxation of a slab, 5 runs (48 to 148 atoms): 115 to 747 s each on 16 vCPUs (AMD EPYC, Intel Xeon).", "r²SCAN+rVV10 levels of a slab (148 atoms): 85 s on 16 vCPUs (Intel Xeon)."]}